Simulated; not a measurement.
{"formula": "Ag2In2GeSe6", "space_group": "Cc", "property": "Seebeck coefficient against doping and temperature", "of": {"carriers": "holes"}, "method": {"name": "Boltzmann equation at a constant relaxation time, on r²SCAN's bands with spin–orbit coupling and without rVV10", "program": "The DFT code and BoltzTraP2 26.3.1", "known_error": "In our tests on 18 doped crystals with gaps under 1 eV in r²SCAN, it missed 76 measured coefficients by 24 μV/K in the median, and nine in ten by under 100. Our checks add no k-points between the lines that a note describes, so a value can occasionally be off by several times what they show, above all where many bands cross near an edge, as in a supercell."}, "notes": ["Each mass is that of one parabolic band with as many holes and the same conductivity or Seebeck coefficient. Those are of the holes alone, and count the undoped crystal's own among them.", "The values without an axis are for grains of all orientations side by side. In so low a symmetry the axes are the conductivity's principal ones, which are found anew at each doping and temperature.", "While one sign of carrier conducts, the coefficient depends on how the relaxation time changes with energy, and not on its length. The second set of values has scattering in proportion to the density of states, which in doped crystals missed measurements by more, nearly always falling short, and sometimes had the wrong sign.", "Doping only moves the Fermi level in the static crystal's bands, which is crude at 10²¹ per cm³. Phonon drag and polarons are left out, and whether the crystal can be so doped or so heated isn't calculated.", "The remaining notes are on the crystal's structure and ground state.", "r²SCAN+rVV10 puts Cu's and Ag's filled d levels too high, so such a compound's gap is typically 0.6 to 1.1 eV too narrow, and can close."], "caution": "Some of these results are doubtful; see the notes after them.", "structure": {"cell": {"a": 12.758, "b": 7.512, "c": 12.707, "beta": 109.69}, "sites": [["Ag", "4a", 0, 0.0906, 0], ["Ag", "4a", 0.2044, 0.2883, 0.6659], ["In", "4a", 0.0231, 0.4051, 0.3102], ["In", "4a", 0.3406, 0.0632, 0.0084], ["Ge", "4a", 0.2747, 0.2364, 0.2502], ["Se", "4a", 0.0135, 0.2612, 0.4942], ["Se", "4a", 0.1953, 0.0082, 0.8072], ["Se", "4a", 0.1967, 0.2666, 0.0567], ["Se", "4a", 0.2305, 0.4863, 0.3374], ["Se", "4a", 0.3941, 0.2347, 0.6217], ["Se", "4a", 0.4674, 0.2455, 0.2949]], "relaxed_in": "r²SCAN+rVV10", "starting_structure": "a measured one from the Crystallography Open Database"}, "values": {"net_doping_per_cm3": [1e+18, 1e+19, 1e+20, 1e+21], "seebeck_coefficient_microvolt_per_K": {"300 K": [518, 323, 152, 75], "600 K": [652, 458, 270, 127], "900 K": [-43, 510, 339, 166]}, "seebeck_coefficient_with_scattering_by_density_of_states_microvolt_per_K": {"300 K": [452, 256, 78, -10], "600 K": [503, 358, 168, 34], "900 K": [-494, 74, 233, 81]}, "seebeck_coefficient_by_axis_microvolt_per_K": {"best conducting": {"300 K": [517, 321, 145, 67], "600 K": [629, 434, 244, 133], "900 K": [null, 524, 348, 184]}, "second": {"300 K": [512, 317, 146, 56], "600 K": [648, 453, 266, 116], "900 K": [60, 478, 306, 161]}, "third": {"300 K": [546, 352, 191, 110], "600 K": [710, 518, 328, 131], "900 K": [-118, 532, 368, 145]}}, "conductivity_over_relaxation_time_1e18_per_ohm_m_s": {"300 K": [0.023, 0.23, 2.0, 11], "600 K": [0.015, 0.14, 1.3, 9.4], "900 K": [0.029, 0.11, 1.0, 8.3]}, "conductivity_over_relaxation_time_by_axis_1e18_per_ohm_m_s": {"best conducting": {"300 K": [0.031, 0.3, 2.6, 12], "600 K": [0.018, 0.17, 1.6, 11], "900 K": [0.03, 0.13, 1.2, 10]}, "second": {"300 K": [0.029, 0.28, 2.4, 12], "600 K": [0.017, 0.17, 1.6, 9.8], "900 K": [0.029, 0.11, 1.1, 8.2]}, "third": {"300 K": [0.0089, 0.088, 0.84, 8.8], "600 K": [0.0085, 0.084, 0.84, 7.8], "900 K": [0.026, 0.079, 0.76, 6.5]}}, "undoped_seebeck_coefficient_microvolt_per_K": {"600 K": -555, "900 K": -395}, "undoped_seebeck_coefficient_with_scattering_by_density_of_states_microvolt_per_K": {"600 K": -668, "900 K": -436}, "undoped_seebeck_coefficient_by_axis_microvolt_per_K": {"best conducting": {"600 K": -572, "900 K": -422}, "second": {"600 K": -587, "900 K": -400}, "third": {"600 K": -501, "900 K": -357}}, "undoped_conductivity_over_relaxation_time_1e18_per_ohm_m_s": {"600 K": 0.0019, "900 K": 0.05}, "undoped_conductivity_over_relaxation_time_by_axis_1e18_per_ohm_m_s": {"best conducting": {"600 K": 0.0021, "900 K": 0.055}, "second": {"600 K": 0.0018, "900 K": 0.048}, "third": {"600 K": 0.0018, "900 K": 0.046}}, "undoped_carriers_of_each_sign_per_cm3": {"600 K": 1.4e+16, "900 K": 4.2e+17}, "fermi_level_below_the_valence_band_top_eV": {"300 K": [-0.09, -0.03, 0.05, 0.17], "600 K": [-0.26, -0.14, -0.02, 0.14], "900 K": [-0.45, -0.29, -0.11, 0.1]}, "conductivity_mass_in_electron_masses": {"300 K": [1.2, 1.3, 1.4, 2.6], "600 K": [1.9, 2.0, 2.1, 3.0], "900 K": [2.7, 2.7, 2.8, 3.4]}, "seebeck_mass_in_electron_masses": {"300 K": [1.2, 1.2, 1.3, 2.6], "600 K": [1.7, 1.8, 1.9, 2.4], "900 K": [2.1, 2.1, 2.1, 2.4]}, "highest_power_factor_over_relaxation_time_1e10_W_per_m_K2_s": {"300 K": 6.0, "600 K": 15, "900 K": 23}, "doping_at_that_power_factor_per_cm3": {"300 K": 9e+20, "600 K": 8e+20, "900 K": 1e+21}, "seebeck_coefficient_at_that_power_factor_microvolt_per_K": {"300 K": 77, "600 K": 137, "900 K": 166}, "with_a_coefficient_of_at_least_100_microvolt_per_K": {"highest_power_factor_over_relaxation_time_1e10_W_per_m_K2_s": {"300 K": 5.1}, "doping_at_that_power_factor_per_cm3": {"300 K": 3e+20}, "seebeck_coefficient_at_that_power_factor_microvolt_per_K": {"300 K": 101}}, "gap_of_these_bands_eV": 0.8}, "ground_state": {"method": "r²SCAN+rVV10", "program": "dft", "energy_above_hull_meV_per_atom": 7, "magnetic_order": "none"}, "notes_on_the_results": {"notes": ["The undoped crystal's own electrons and holes change the coefficient by 10 μV/K or more up to 10¹⁹ per cm³ at 900 K, and the second set's often at heavier doping and lower temperature too. Those values, of which some even have their sign reversed, hang on the gap, and on giving electrons and holes the same relaxation time. r²SCAN usually makes a gap too narrow. HSE06 gives these bands a gap of 1.34 eV.", "The bands have a gap of 0.80 eV, against a gap of 0.81 eV without spin–orbit coupling.", "Within 0.3 eV of their top, the valence bands have maxima at Γ (one valley), at Γ (one valley, 0.12 eV lower) and at Γ (one valley, 0.20 eV lower).", "The sums count the calculated bands' states within 1.2 eV of the band edges, with BoltzTraP2's limit on the Fermi function's argument (fd._FD_XMAX) set to 60. For the second set, our script finds the mean squared velocity at each energy in bins of 0.005 meV, on up to eight randomly shifted k-meshes.", "BoltzTraP2 interpolated the bands from 268 k-points that symmetry leaves distinct, and misses further points near the edges by about 3 meV. The crystal's lattice planes lie up to 12.0 Å apart, so each k-point near a band edge was put on a line of 12 across the zone, at right angles to those planes. As a check, the sums were repeated with lines of half as many, and with a Fourier series that is smoother from one line to the next, each time with other random shifts. That changes the given tables of Seebeck coefficients and conductivities by 4% or less, with a coefficient's size taken as at least 86 μV/K and at most 500. Any that it changes by over 5%, or doesn't give, is null, as is an axis's coefficient wherever its conductivity is. So is any mass or power factor that rests on one, or itself changes by over 10%, or whose best doping isn't settled.", "The undoped values hang on the gap, and the coefficient above all on the assumption that electrons and holes have the same relaxation time. At 600 K they hold only for a perfect crystal, since a real one's defects can outnumber so few carriers. At 300 K so few carriers cross the gap that they aren't given.", "The highest power factor is sought among the dopings of 10¹⁷ to 10²¹ per cm³ that give the coefficient the carriers' own sign, and leave the Fermi level within 0.5 eV of the gap. At 900 K it is still rising at one of those limits. At 300 K its coefficient is under 100 μV/K in size, so the carriers' own conduction of heat would leave a poor thermoelectric."]}, "run_times": {"this_property": ["r²SCAN single point (22 atoms, 18 k-points): 42 s on 4 vCPUs (AMD EPYC).", "r²SCAN single point (22 atoms, 75 k-points): 28 s on 16 vCPUs (AMD EPYC).", "r²SCAN single point with band energies, 2 runs (22 atoms, 48 k-points): 23 s (bands at 5 k-points) and 80 s (bands at 87 k-points) on 16 vCPUs (AMD EPYC).", "r²SCAN+SOC single point with band energies, 3 runs (22 atoms, 32 k-points): from 68 s (bands at 26 k-points) to 5.0 min (bands at 24 k-points) on 16 vCPUs, summing to 7.8 min.", "r²SCAN+SOC single point with band energies, 2 runs (22 atoms, 32 k-points): 5.4 min (bands at 98 k-points) and 8.7 min (bands at 97 k-points) on 16 vCPUs (Intel Xeon).", "BoltzTraP2, band interpolation and Boltzmann transport, 3 runs (22 atoms, 28 bands): from 10 s to 18 s (both of those: 268 irreducible k-points) on 4 vCPUs (AMD EPYC), summing to 46 s.", "BoltzTraP2, band interpolation and search for valleys (22 atoms, 28 bands, 79 irreducible k-points): 4 s on 4 vCPUs (AMD EPYC).", "Together these used 6.5 vCPU-hours."]}}